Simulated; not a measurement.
{"formula": "Pt", "space_group": "Fm-3m", "property": "the elastic constants, and the bulk, shear and Young's moduli", "method": {"name": "small strains, starting from the crystal as relaxed in r²SCAN+D3", "program": "our DFT code", "run_in": "r²SCAN+D3", "as_run": ["Our DFT code strained the relaxed crystal, in r²SCAN+D3."], "in_general": "The cell is strained slightly along each independent direction, its atoms are relaxed, and the elastic constants are read from the stresses, in the ground state's own method and magnetic order. The moduli are Hill's means for a dense polycrystal at 0 K. They say how a perfect crystal gives at first, and nothing of when it yields or breaks. Our DFT code, VASP or ABINIT gives the forces and stresses, and our own scripts fit the constants to them. Outside our DFT code they also relax the atoms, and they correct VASP's stress for its cutoff."}, "notes": ["Our DFT code strained the relaxed crystal, in r²SCAN+D3."], "values": {"bulk_modulus_in_GPa": 286, "shear_modulus_in_GPa": 56, "Young's_modulus_in_GPa": 156}, "structure": {"cell": {"a": 3.922}, "sites": [["Pt", "4a", 0, 0, 0]], "relaxed_in": "r²SCAN+D3", "starting_structure": "a measured one from the Crystallography Open Database"}, "notes_on_the_results": {"notes": ["Elastic constants in GPa (atoms relaxed under strains of about 2%): C₁₁ = 348, C₁₂ = 254, C₄₄ = 62.1.", "A polycrystal, by Hill's mean: bulk modulus 286 GPa, shear modulus 55.5 GPa, Young's modulus 156 GPa, Poisson's ratio 0.41."]}, "run_times": {"this_calculation": ["Our DFT code, r²SCAN+D3 relaxation in a fixed cell for the elastic constants, 2 runs (1 atom, 29×29×29 k-mesh, 1 step): 6 to 22 s each on 16 vCPUs."]}}